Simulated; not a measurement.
{"formula": "TlCe4S8", "space_group": "C2/m", "property": "relaxed structure and formation energy", "method": {"name": "r²SCAN+rVV10", "program": "dft", "known_error": "On compounds with a large volume per atom in our tests, it missed measured formation enthalpies by 0.06 eV per atom and volumes by 1.7% on average. Its competing phases and elements may have used any of our builds. Put on one zero, their energies agreed within 0.13 meV per atom in nine of ten, but about one magnetic run in fifty ended in another state."}, "notes": ["A learned potential took the relaxation's first steps, and DFT finished it. No distortion of lower symmetry was looked for, except any that an order of spins or orbitals brings, so the crystal may be unstable against one.", "The values with spin–orbit coupling rest on a further run, with no atom moved and the spins started along c. All the others leave it out.", "The hull is built from a list of measured and predicted phases of these elements, in the same method. Most of those were relaxed by a learned potential and then loosely by DFT, which in a few left the potential's cell as it was.", "Without spin–orbit coupling, which lowers free atoms of Tl, Pb, Bi and Po, the cohesive energy is too high.", "The states at the Fermi level are averaged over about 0.1 eV.", "A label such as Ce1 counts that element's sites, in the structure's order.", "The formation energy is relative to hcp Tl, fcc Ce and orthorhombic S₈.", "Our list of phases has no other structure of this formula, so none was compared.", "r²SCAN leaves the 4f electron of trivalent Ce at the Fermi level, which can make an insulator a metal. A partly filled 4f shell has several states in r²SCAN, and a calculation can end in one that is up to 0.1 eV per atom above the lowest.", "r²SCAN+rVV10 can give a metal moments that are too large, or that the real one lacks, and can choose the wrong order.", "The moment on Ce is the spin alone, without the orbital moment, which opposes the spin and is usually larger."], "caution": "Some of these results are doubtful; see the notes after them.", "values": {"formation_energy_eV_per_atom": -1.805, "energy_above_hull_meV_per_atom": 167, "cohesive_energy_eV_per_atom": 5.22, "band_gap_eV": 0.0, "states_at_fermi_level_per_eV_per_atom": 0.84, "unenhanced_sommerfeld_coefficient_mJ_per_K2_per_mol_of_atoms": 1.99, "density_g_per_cm3": 4.1, "volume_Å3_per_atom": 31.81, "magnetic_order": "ferromagnetic", "kind_of_order_is_decided_in_this_method": false, "net_moment_μB_per_formula_unit": 1.0, "formation_energy_with_spin_orbit_eV_per_atom": -1.797, "band_gap_with_spin_orbit_eV": 0.0, "states_at_fermi_level_with_spin_orbit_per_eV_per_atom": 1.13, "dimensions_of_bonding": 3, "is_polar": false, "nearest_neighbours_Å": {"Ce–S": 2.73, "Tl–S": 3.16}, "neighbours": {"Tl": "6 S (4 at 3.16 and 2 at 3.17 Å) [TlS₆ octahedron, angles 76 to 104°]", "Ce1": "6 S (4 at 2.73 and 2 at 2.74 Å) [CeS₆ octahedron, angles 81 to 101°]", "Ce2": "6 S (3 at 2.75 and 3 at 2.82 Å) [CeS₆ octahedron, angles 81 to 106°]", "S1": "3 Ce (2 at 2.74 and 1 at 2.82 Å) and 1 Tl at 3.17 Å", "S2": "3 Ce (2 at 2.73 and 1 at 2.75 Å)", "S3": "3 Ce (1 at 2.73, 1 at 2.75 and 1 at 2.82 Å) and 1 Tl at 3.16 Å"}, "shortest_distances_of_other_pairs_Å": {"Tl–Ce": 3.78}, "lowest_mixture_of_other_formulas": [{"formula": "Ce3S5", "space_group": "Pnma", "share_of_atoms": 0.64, "formation_energy_eV_per_atom": -2.321, "structure_is_by_analogy": true}, {"formula": "TlCe2S6", "space_group": "Immm", "share_of_atoms": 0.249, "formation_energy_eV_per_atom": -1.504, "structure_is_by_analogy": true}, {"formula": "Tl4CeS4", "space_group": "C2/m", "share_of_atoms": 0.111, "formation_energy_eV_per_atom": -1.008, "structure_is_from": "Alexandria"}], "energy_above_that_mixture_meV_per_atom": 167}, "structure": {"cell": {"a": 14.287, "b": 8.266, "c": 9.882, "beta": 134.88}, "sites": [["Tl", "2a", 0, 0, 0], ["Ce", "4h", 0, 0.2527, 0.5], ["Ce", "4i", 0.2703, 0, 0.5395], ["S", "4i", -0.0025, 0, 0.3182], ["S", "4i", 0.4738, 0, 0.292], ["S", "8j", 0.2395, 0.2344, 0.3037]], "relaxed_in": "r²SCAN+rVV10", "before_relaxation": {"source": "a calculated one from the Alexandria database", "space_group": "C2/m", "cell": {"a": 14.365, "b": 8.303, "c": 10.264, "beta": 133.62}, "sites": [["Tl", "2a", 0, 0, 0], ["Ce", "4h", 0, 0.2524, 0.5], ["Ce", "4i", 0.2671, 0, 0.5329], ["S", "4i", 0.0049, 0, 0.3289], ["S", "4i", 0.4831, 0, 0.3068], ["S", "8j", 0.2415, 0.2347, 0.3158]]}}, "notes_on_the_results": {"notes": ["Through its 6 S, Tl shares faces with 2 Ce, and corners with 12 Ce. Through its 6 S, Ce1 shares edges with 6 Ce, and corners with 4 Tl. Through its 6 S, Ce2 shares a face with 1 Tl, edges with 6 Ce, and corners with 2 Tl.", "The magnetic order is undecided, since the lowest states are too close to rank with confidence.", "Any gap is under 0.05 eV. Its Fermi level lies less than 0.1 eV above a gap of about 0.8 eV, with 1 electron between them for every 13 atoms.", "Spin–orbit coupling's change in the states at the Fermi level is so large that it may come from a sharp peak in the density of states, and is then unreliable."]}, "run_times": {"relaxation_and_ground_state": ["The learned potential PET-MAD, first guess at the structure, which DFT may not use (13 atoms): 10 s on 4 vCPUs (AMD EPYC).", "r²SCAN+rVV10 single point (13 atoms, 3×3×3 k-mesh, spin-polarised): 33 s on 4 vCPUs (Intel Xeon).", "r²SCAN+rVV10 single point, 17 runs: from 7 s (13 atoms, 96 k-points, light settings) to 84 s (26 atoms, 108 k-points, spin-polarised) on 16 vCPUs, summing to 10 min.", "r²SCAN+rVV10 relaxation (13 atoms, 96 k-points, spin-polarised, 7 steps): 49 s on 16 vCPUs (Intel Xeon).", "r²SCAN+rVV10 single point (26 atoms, 50 k-points, spin-polarised, light settings): 1.7 min on 16 vCPUs (Intel Xeon).", "r²SCAN+rVV10 single point with band energies, 2 runs (13 atoms, 6×6×6 k-mesh, spin-polarised): 64 s (bands at 173 k-points) and 69 s (bands at 28 k-points) on 16 vCPUs (Intel Xeon).", "r²SCAN+rVV10 single point with density of states (13 atoms, 45 k-points, 360-point k-mesh for the density of states, spin-polarised): 82 s on 16 vCPUs (Intel Xeon).", "r²SCAN+rVV10+SOC single point with density of states (13 atoms, 45 k-points, 360-point k-mesh for the density of states): 8.1 min on 16 vCPUs (Intel Xeon).", "Together these used 6.5 vCPU-hours."]}}